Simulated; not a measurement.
{"formula": "AgCl", "space_group": "Fm-3m", "property": "the cohesive energy", "method": {"name": "diffusion Monte Carlo on cohesion, starting from the crystal as relaxed in r²SCAN", "program": "QMCPACK 4.4.0; Quantum ESPRESSO 7.5", "as_run": ["QMCPACK calculated the energy by diffusion Monte Carlo, with the nodes of LDA's orbitals, for the structure that r²SCAN relaxed, and moved no atom."], "by_quantity": ["cohesive energy: diffusion Monte Carlo"], "in_general": "Fixed-node diffusion Monte Carlo on LDA's orbitals with ccECP pseudopotentials, extrapolated from two supercells and two time steps, without vibrations or spin–orbit coupling. In our tests this set-up missed twelve simple crystals' measurements without zero-point energy (Goldzak et al., 2022) by 0.05 eV per atom on average and 0.12 at most. r²SCAN's average was 0.06. This set-up missed some compounds of Ti or later groups' metals by up to 0.8. Quantum ESPRESSO gives the crystal's orbitals and size corrections, and QMCPACK its energy. The free atoms are QMCPACK's on PySCF's orbitals, or PySCF's alone for H, Li, Be, Na and Mg. Our own scripts extrapolate the energies.", "caveats": ["In our tests, compounds of Cu, Ag and Au were bound too weakly, by up to 0.6 eV for each such atom, so the cohesive energy of AgCl may be up to 0.30 eV per atom too low, beyond its error.", "The error is that of the walks' statistics and of the extrapolation from two supercells to an endless crystal, with an allowance for the fixed nodes and the pseudopotentials. That allowance, 0.06 eV per atom, mostly cancels between two forms of one formula. But a run scatters by about 0.02, or about its statistical error where that is larger, and such scatter doesn't cancel."]}, "notes": ["QMCPACK calculated the energy by diffusion Monte Carlo, with the nodes of LDA's orbitals, for the structure that r²SCAN relaxed, and moved no atom.", "The error is that of the walks' statistics and of the extrapolation from two supercells to an endless crystal, with an allowance for the fixed nodes and the pseudopotentials. That allowance, 0.06 eV per atom, mostly cancels between two forms of one formula. But a run scatters by about 0.02, or about its statistical error where that is larger, and such scatter doesn't cancel. The statistical error is a chosen aim, which longer walks would lower."], "caution": "Some of these results are doubtful; see the notes after them.", "values": {"cohesive_energy_by_diffusion_Monte_Carlo_in_eV_per_atom": 2.64, "correction_by_diffusion_Monte_Carlo_to_the_cohesive_energy_in_eV_per_atom": null}, "structure": {"cell": {"a": 5.545}, "sites": [["Ag", "4a", 0, 0, 0], ["Cl", "4b", 0.5, 0.5, 0.5]], "relaxed_in": "r²SCAN", "starting_structure": "a measured one from the Crystallography Open Database"}, "notes_on_the_results": {"notes": ["Cohesive energy by diffusion Monte Carlo: 2.64 ± 0.10 eV per atom, from free atoms with the same pseudopotentials, without zero-point motion.", "r²SCAN itself gives 2.73 eV per atom. The difference, −0.09, doesn't count as a correction, since this set-up may have a larger error for such a compound.", "The walks were in supercells of 8 and 24 atoms at a time step of 0.025 Ha⁻¹, and in the smaller at 0.05 too. Their cohesive energies were first corrected in LDA, by −0.107 and +0.066 eV per atom for their k-points, and by −0.920 and −0.307 for their size, after Kwee, Zhang and Krakauer (2008). The extrapolation to an endless crystal then changes the larger's by +0.052, and that to no time step by −0.076. The walks' statistics alone give an error of 0.054. In our tests, compounds of Cu, Ag and Au were bound too weakly, by up to 0.6 eV for each such atom, so the cohesive energy of AgCl may be up to 0.30 eV per atom too low, beyond its error."], "on_the_method": {"uncertainty_of_the_calculation": {"cohesive energy": "0.1 eV per atom"}}}, "run_times": {"this_calculation": ["Quantum ESPRESSO, LDA ground states without and with the KZK finite-size correction (2 atoms, 288 k-points, 520 Ry cutoff): 3.0 min on 16 vCPUs (AMD EPYC)."]}}